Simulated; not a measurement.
{"formula": "Rb2Te5", "space_group": "C2/m", "property": "quasiparticle band gap", "method": {"name": "G₀W₀ from r²SCAN, without phonons or spin–orbit coupling, but for the values that name the coupling", "program": "dft", "known_error": "In our tests on 16 semiconductors with heavy atoms, none an oxide, G₀W₀ from r²SCAN missed the measured band gap by 0.2 eV on average without spin–orbit coupling, and by 0.13 with it."}, "notes": ["For the gap with spin–orbit coupling, each band edge is moved as the coupling moves it in r²SCAN.", "The DFT code gives the quasiparticle levels, and our own scripts extrapolate them in plane waves and k-points and interpolate them onto a denser mesh of k-points.", "Coordinates of k are in the reciprocal axes of the conventional cell."], "structure": {"cell": {"a": 11.613, "b": 9.101, "c": 5.776, "beta": 116.96}, "sites": [["Rb", "4i", 0.3169, 0, 0.6438], ["Te", "2a", 0, 0, 0], ["Te", "8j", 0.093, 0.2415, 0.7596]], "relaxed_in": "r²SCAN+rVV10", "starting_structure": "a calculated one from the Materials Project"}, "values": {"band_gap_eV": 0.96, "gap_type": "indirect", "valence_top_at": "Γ", "conduction_bottom_at": "near k = (0, 0.51, 0.5)", "least_direct_gap_eV": 1.22, "least_direct_gap_at": "Γ", "numerical_error_eV": 0.06, "quasiparticle_weight_at_valence_top": 0.73, "quasiparticle_weight_at_conduction_bottom": 0.74, "gap_between_the_same_states_in_r²SCAN_eV": 0.5, "gap_between_the_same_states_with_bare_exchange_eV": 5.1, "band_gap_with_spin_orbit_eV": 0.91, "conduction_bottom_with_spin_orbit_at": "near k = (0.98, 0.42, −0.49)", "least_direct_gap_with_spin_orbit_eV": 1.18}, "ground_state": {"method": "r²SCAN+rVV10", "program": "dft", "energy_above_hull_meV_per_atom": 0, "band_gap_eV": 0.48, "band_gap_with_spin_orbit_eV": 0.43, "magnetic_order": "none"}, "notes_on_the_results": {"notes": ["G₀W₀ starts from r²SCAN without rVV10, whose gap on this structure is 0.50 eV.", "On 48 k-points, with the screening and the empty bands cut off at 100 eV, G₀W₀'s gap is an unconverged 0.95 eV. Extrapolating the mesh, from 24 and 48 points, changes that by −0.02 eV. Extrapolating the basis, by runs with harder PAW files and cutoffs of up to 260 eV on a coarser mesh, and by a remainder that is fitted to higher cutoffs in small cells, changes it by +0.03 eV. An edge lies between the mesh's points, where the correction is interpolated. The numerical error is about ±0.06 eV, mostly from the basis."]}, "run_times": {"this_property": ["G₀W₀@r²SCAN quasiparticle energies with their ground state, 3 runs (7 atoms): from 17 s (24 k-points, 667 bands, 100 eV screening cutoff) to 63 s (2 k-points, 2,639 bands, 260 eV screening cutoff) on 16 vCPUs (Intel Xeon), summing to 2.1 min.", "G₀W₀@r²SCAN quasiparticle energies with their ground state, 3 runs (7 atoms, 2 k-points): from 12 s (667 bands, 100 eV screening cutoff) to 30 s (1,358 bands, 165 eV screening cutoff) on 4 vCPUs (Intel Xeon), summing to 60 s.", "r²SCAN+rVV10 single point with band energies, 2 runs (7 atoms, 105 k-points): 16 s (bands at 2 k-points) and 20 s (bands at 21 k-points) on 4 vCPUs (Intel Xeon).", "r²SCAN single point, 2 runs (7 atoms): 6 s (36 k-points) and 9 s (147 k-points) on 4 vCPUs.", "r²SCAN single point with band energies, 4 runs (7 atoms, 105 k-points): from 11 s (bands at 2 k-points) to 35 s (bands at 173 k-points) on 4 vCPUs (Intel Xeon), summing to 73 s.", "r²SCAN+SOC single point with band energies (7 atoms, 72 k-points, with a search for the band edges over many further k-points): 30 s on 16 vCPUs (Intel Xeon).", "Together these used 54 vCPU-minutes."]}}